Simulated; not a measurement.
{"formula": "SrIn(BF4)F2", "space_group": "P1", "property": "band gap under pressure", "method": {"name": "r²SCAN+rVV10, from cells of slightly less and more volume with the shape and atoms relaxed, at 0 K", "program": "dft", "known_error": "In our tests of r²SCAN on nine mostly stiff crystals without moments, the gap's dE/d ln V was on average 1.0 eV from the measured one and its dE/dP 7 meV per GPa, though a soft crystal's error per GPa can be many times that."}, "notes": ["Its molecules, chains or layers are only weakly bound to one another, so the modulus, and any slope per GPa, is rough.", "The remaining notes are on the crystal's structure and ground state.", "The gap of a halide in r²SCAN+rVV10 is typically 25 to 35% too narrow, by our tests."], "caution": "The crystal's structure or ground state is in some doubt; see the notes after the results.", "values": {"gap_slope_with_pressure_meV_per_GPa": 152, "gap_slope_with_log_volume_eV": -2.35, "least_direct_gap_slope_with_log_volume_eV": -2.66, "hydrostatic_bulk_modulus_GPa": 15.4}, "structure": {"cell": {"a": 4.458, "b": 4.981, "c": 7.301, "alpha": 77.49, "beta": 75.35, "gamma": 77.27}, "sites": [["Sr", "1a", 0, 0, 0], ["In", "1a", 0.6088, 0.6736, 0.6306], ["B", "1a", 0.2712, 0.3758, 0.2059], ["F", "1a", 0.1149, 0.6022, 0.296], ["F", "1a", 0.2186, 0.4452, 0.0139], ["F", "1a", 0.154, 0.1328, 0.2919], ["F", "1a", 0.5691, 0.8795, 0.9138], ["F", "1a", 0.5938, 0.3318, 0.1966], ["F", "1a", 0.9627, 0.3489, 0.7319]], "relaxed_in": "r²SCAN+rVV10", "starting_structure": "a calculated one from the Alexandria database"}, "ground_state": {"method": "r²SCAN+rVV10", "program": "dft", "energy_above_hull_meV_per_atom": 127, "band_gap_eV": 3.79, "magnetic_order": "none"}, "notes_on_the_results": {"notes": ["With 2% less and more volume (steps of 0.02 in ln V), and the shape and atoms relaxed, the pressure changes by +0.34 and −0.28 GPa, which is a bulk modulus of 15.4 GPa. Each 1% of volume changes a by 0.11%, b by 0.19% and c by 0.76%, and the angles too.", "The r²SCAN+rVV10 gap changes by +45 meV when squeezed and by −49 meV when stretched, so dE/d ln V is −2.35 eV and dE/dP is 152.1 meV per GPa.", "The least direct gap changes by +51 meV when squeezed and by −55 meV when stretched, so its dE/d ln V is −2.66 eV and its dE/dP is 172.0 meV per GPa.", "The remaining notes are on the crystal's structure and ground state.", "The crystal's relaxation moved far from the starting structure."]}, "run_times": {"this_property": ["r²SCAN+rVV10 relaxation in a fixed cell, 11 runs (9 atoms, 288 k-points): from 10 s (1 step) to 40 s (7 steps) on 16 vCPUs (AMD EPYC), summing to 4.4 min.", "r²SCAN+rVV10 single point with band energies, 3 runs (9 atoms, 75 k-points): from 7 s (bands at 115 k-points) to 11 s (bands at 118 k-points) on 16 vCPUs, summing to 28 s.", "Together these used 78 vCPU-minutes."]}}